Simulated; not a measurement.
{"formula": "TiGeTe4", "space_group": "Cmc2_1", "property": "Seebeck coefficient against doping and temperature", "of": {"carriers": "electrons"}, "method": {"name": "Boltzmann equation at a constant relaxation time, on HSE06's bands with spin–orbit coupling, as our own script fitted them to its levels and r²SCAN's", "program": "The DFT code and BoltzTraP2 26.3.1", "known_error": "In our tests on 16 doped crystals with gaps under 1 eV in r²SCAN, it missed 66 measured coefficients by 20 μV/K in the median, and nine in ten by under 70."}, "notes": ["BoltzTraP2 interpolated the bands from 173 k-points that symmetry leaves distinct, and misses further points near the edges by about 4 meV.", "The undoped values hang on the gap, and the coefficient above all on the assumption that electrons and holes have the same relaxation time. At 300 K they hold only for a perfect crystal, since a real one's defects can outnumber so few carriers. At 300 K the coefficient can be tens of μV/K off, since the sums count no state over 18 kT from the Fermi level.", "Each mass is that of one parabolic band with as many electrons and the same conductivity or Seebeck coefficient. Those are of the electrons alone, and count the undoped crystal's own among them.", "The values without an axis are for grains of all orientations side by side.", "While one sign of carrier conducts, the coefficient depends on how the relaxation time changes with energy, and not on its length. The second set of values has scattering in proportion to the density of states, which in doped crystals missed measurements by more, nearly always falling short, and sometimes had the wrong sign.", "The highest power factor is sought among the dopings of 10¹⁷ to 10²¹ per cm³ that give the coefficient the carriers' own sign, and leave the Fermi level within 0.5 eV of the gap.", "Doping only moves the Fermi level in the static crystal's bands, which is crude at 10²¹ per cm³. Phonon drag and polarons are left out, and whether the crystal can be so doped or so heated isn't calculated."], "caution": "Some of these results are doubtful; see the notes after them.", "values": {"net_doping_per_cm3": [1e+18, 1e+19, 1e+20, 1e+21], "seebeck_coefficient_microvolt_per_K": {"300 K": [-521, -325, -149, -37], "600 K": [-560, -420, -230, -79], "900 K": [6, -352, -286, -117]}, "seebeck_coefficient_with_scattering_by_density_of_states_microvolt_per_K": {"300 K": [-445, -250, -88, 13], "600 K": [-388, -351, -166, -10], "900 K": [199, -160, -216, -45]}, "seebeck_coefficient_by_axis_microvolt_per_K": {"a": {"300 K": [-534, -338, -160, -35], "600 K": [-575, -429, -236, -75], "900 K": [-1, -359, -286, -111]}, "b": {"300 K": [-512, -317, -141, -29], "600 K": [-564, -409, -218, -64], "900 K": [-63, -366, -271, -100]}, "c": {"300 K": [-502, -306, -131, -51], "600 K": [-516, -411, -224, -104], "900 K": [69, -324, -298, -147]}}, "conductivity_over_relaxation_time_1e18_per_ohm_m_s": {"300 K": [0.045, 0.44, 3.9, 22], "600 K": [0.035, 0.32, 3.0, 19], "900 K": [0.17, 0.28, 2.2, 15]}, "conductivity_over_relaxation_time_by_axis_1e18_per_ohm_m_s": {"a": {"300 K": [0.069, 0.69, 6.5, 41], "600 K": [0.058, 0.54, 5.2, 34], "900 K": [0.29, 0.48, 3.8, 26]}, "b": {"300 K": [0.032, 0.32, 2.7, 13], "600 K": [0.023, 0.21, 2.0, 11], "900 K": [0.095, 0.17, 1.3, 8.4]}, "c": {"300 K": [0.033, 0.32, 2.6, 13], "600 K": [0.023, 0.21, 1.9, 12], "900 K": [0.14, 0.19, 1.4, 10]}}, "undoped_seebeck_coefficient_microvolt_per_K": {"300 K": 74, "600 K": 48, "900 K": 78}, "undoped_seebeck_coefficient_with_scattering_by_density_of_states_microvolt_per_K": {"300 K": 688, "600 K": 347, "900 K": 234}, "undoped_seebeck_coefficient_by_axis_microvolt_per_K": {"a": {"300 K": -29, "600 K": -5, "900 K": 74}, "b": {"300 K": -257, "600 K": -63, "900 K": 9}, "c": {"300 K": 384, "600 K": 207, "900 K": 132}}, "undoped_conductivity_over_relaxation_time_1e18_per_ohm_m_s": {"300 K": 1.3e-05, "600 K": 0.014, "900 K": 0.18}, "undoped_conductivity_over_relaxation_time_by_axis_1e18_per_ohm_m_s": {"a": {"300 K": 1.8e-05, "600 K": 0.021, "900 K": 0.29}, "b": {"300 K": 7.1e-06, "600 K": 0.0076, "900 K": 0.095}, "c": {"300 K": 1.4e-05, "600 K": 0.012, "900 K": 0.14}}, "undoped_carriers_of_each_sign_per_cm3": {"300 K": 130000000000000.0, "600 K": 1.8e+17, "900 K": 3.1e+18}, "fermi_level_above_the_conduction_band_bottom_eV": {"300 K": [-0.09, -0.03, 0.05, 0.21], "600 K": [-0.25, -0.13, 0.0, 0.18], "900 K": [-0.34, -0.26, -0.08, 0.14]}, "conductivity_mass_in_electron_masses": {"300 K": [0.63, 0.64, 0.72, 1.3], "600 K": [0.87, 0.88, 0.94, 1.5], "900 K": [1.2, 1.2, 1.3, 1.9]}, "seebeck_mass_in_electron_masses": {"300 K": [1.2, 1.2, 1.3, 1.2], "600 K": [1.3, 1.3, 1.3, 1.4], "900 K": [1.4, 1.4, 1.4, 1.5]}, "highest_power_factor_over_relaxation_time_1e10_W_per_m_K2_s": {"300 K": 8.7, "600 K": 18, "900 K": 24}, "doping_at_that_power_factor_per_cm3": {"300 K": 1e+20, "600 K": 2e+20, "900 K": 4e+20}, "seebeck_coefficient_at_that_power_factor_microvolt_per_K": {"300 K": -152, "600 K": -166, "900 K": -176}, "gap_of_these_bands_eV": 0.61}, "structure": {"cell": {"a": 3.906, "b": 16.006, "c": 10.859}, "sites": [["Ti", "4a", 0, 0.1544, 0], ["Ge", "4a", 0, 0.2696, 0.1838], ["Te", "4a", 0, 0.1206, 0.7272], ["Te", "4a", 0, 0.2254, 0.4241], ["Te", "4a", 0, 0.3952, 0.6853], ["Te", "4a", 0, 0.4754, 0.4659]], "relaxed_in": "r²SCAN+rVV10", "starting_structure": "a calculated one, made by putting other elements into a structure from the Materials Project or the Crystallography Open Database and relaxing it with the learned potential PET-OMat"}, "ground_state": {"method": "r²SCAN+rVV10", "program": "dft", "energy_above_hull_meV_per_atom": 8, "magnetic_order": "none"}, "notes_on_the_results": {"notes": ["The bands are r²SCAN's, corrected by a fit to HSE06's own levels at 48 k-points. Near the edges the fit misses a point that is left out of it by about 14 meV, on average.", "The bands have a gap of 0.61 eV, against a gap of 0.26 eV in r²SCAN with spin–orbit coupling. HSE06 was made self-consistent on a thin k-mesh, which can widen a narrow gap by about 0.05 eV.", "Within 0.3 eV of their bottom, the conduction bands have minima at the zone-boundary point k = (0, 0, 0.5) (one valley, shared by 2 bands), at Γ (one valley, in one spin–orbit branch, 0.08 eV higher), at the zone-boundary point k = (0, 1, 0) (one valley, in one spin–orbit branch, 0.09 eV higher), at a point near k = (0, 0.81, 0) (2 valleys, in one spin–orbit branch, 0.15 eV higher) and further off at other points. Here k is in the reciprocal axes of the conventional cell. Near the conduction band's bottom the fit misses one of HSE06's own levels by 28 meV, so a valley there may be only the fit's, and the electrons' masses and coefficients may be well off. Valleys with a barrier of under 15 meV between them count as one. Where the coupling parts the spins, a valley that is named for a point may lie beside it.", "The undoped crystal's own electrons and holes change the coefficient by 10 μV/K or more up to 10¹⁸ per cm³ at 600 K and up to 10¹⁹ at 900 K, and the second set's often at heavier doping and lower temperature too. Those values, of which some even have their sign reversed, hang on the gap, and on giving electrons and holes the same relaxation time.", "The remaining notes are on the crystal's structure and ground state.", "In r²SCAN+rVV10, a gap as narrow as this crystal's is often half the real one, or less."]}, "run_times": {"this_property": ["r²SCAN single point, 2 runs (12 atoms): 20 s (48 k-points) and 29 s (120 k-points) on 4 vCPUs (AMD EPYC).", "r²SCAN single point with band energies (12 atoms, 80 k-points, bands at 100 k-points): 29 s on 16 vCPUs (AMD EPYC).", "r²SCAN single point with band energies, 2 runs (12 atoms, 80 k-points): 36 s (bands at 7 k-points) and 41 s (bands at 18 k-points) on 4 vCPUs (AMD EPYC).", "r²SCAN+SOC single point with band energies, 7 runs (12 atoms, 81 k-points): from 17 s (bands at 6 k-points) to 50 s (bands at 71 k-points) on 16 vCPUs (AMD EPYC), summing to 3.4 min.", "Gaussian-process model of a hybrid's correction to the bands, 4 runs: 2 to 3 s each on 4 vCPUs (AMD EPYC), summing to 10 s.", "HSE06+SOC single point with band energies, 4 runs (12 atoms, 10 k-points, light settings): from 2.8 min (bands at 9 k-points) to 5.0 min (bands at 12 k-points) on 32 vCPUs (Intel Xeon), summing to 16 min.", "BoltzTraP2, band interpolation and Boltzmann transport (12 atoms, 24 bands, 173 irreducible k-points): 14 s on 4 vCPUs (AMD EPYC).", "BoltzTraP2, band interpolation and search for valleys (12 atoms, 24 bands, 173 irreducible k-points): 10 s on 4 vCPUs (AMD EPYC).", "Together these used 9.6 vCPU-hours."]}}